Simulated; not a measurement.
{"formula": "SiSe2", "space_group": "I-42d", "property": "piezoelectric response", "method": {"name": "r²SCAN+rVV10, from the Berry phases and stresses of strained cells, the Born charges and the vibrations at Γ, at 0 K, with the response to a field in r²SCAN", "program": "dft", "known_error": "In our tests of r²SCAN on three crystals like wurtzite, d₃₃ was 2 to 20% from the measured one, and a soft crystal's coefficients, or those whose electrons' and atoms' parts largely cancel, can be much further off."}, "notes": ["The coefficients are the independent ones of one domain, in Voigt's notation, with x along a and y in the plane of a and b. e is for a held strain, and d for a free crystal. Both change sign in the inverted crystal.", "The remaining notes are on the crystal's structure and ground state.", "The gap in r²SCAN+rVV10 is typically 20 to 30% too narrow, by our tests."], "caution": "Some of these results are doubtful; see the notes after them.", "values": {"largest_longitudinal_e_C_per_m2": 0.04, "largest_longitudinal_d_pC_per_N": 1.4, "largest_shear_d_pC_per_N": 8.0, "size_of_hydrostatic_d_pC_per_N": 0.0, "largest_longitudinal_g_mV_m_per_N": 19.8, "largest_thickness_coupling_k2_percent": 0.0, "largest_shear_thickness_coupling_k2_percent": 0.3, "largest_clamped_film_e31f_C_per_m2": 0.12, "largest_harvesting_figure_GPa": 0.18, "e_C_per_m2": {"e14": -0.01, "e36": 0.11}, "d_pC_per_N": {"d14": -0.3, "d36": 8.0}, "elastic_constants_GPa": {"C11": 53.0, "C12": -0.5, "C13": 27.8, "C33": 46.5, "C44": 33.4, "C66": 14.1}}, "structure": {"cell": {"a": 5.784, "c": 9.17}, "sites": [["Si", "4a", 0, 0, 0], ["Se", "8d", 0.2334, 0.25, 0.125]], "relaxed_in": "r²SCAN+rVV10", "starting_structure": "a calculated one from the Alexandria database"}, "ground_state": {"method": "r²SCAN+rVV10", "program": "dft", "energy_above_hull_meV_per_atom": 0, "magnetic_order": "none"}, "notes_on_the_results": {"notes": ["The longitudinal e is largest in size along (x, y, z) = (0.58, 0.58, 0.58), at +0.04 C/m². Of that, −0.38 comes from the electrons with the atoms held, and +0.42 from the atoms' shifts, to which the vibration at 344 cm⁻¹ (69% Si and 31% Se, by kinetic energy) gives +0.31.", "A plate's most nearly longitudinal thickness vibration has a coupling k² of under 0.1%, however the plate is cut. A shear thickness vibration's k² is up to 0.3%, with the normal along (x, y, z) = (0.51, 0.51, 0.69). Its motion is along (x, y, z) = (−0.51, −0.51, 0.69), with an e of 0.04 C/m² in size and a stiffness at zero field of 7.8 GPa. The static permittivity along that normal is 8.2.", "In a film that its substrate holds in the plane, the transverse coefficient e₃₁,f, which is the charge on its faces for a stretch in the plane, is up to 0.12 C/m² in size, with the film's normal along (x, y, z) = (0.28, 0.28, 0.92). With that normal, e₃₁,f is +0.12 C/m² for a stretch along (x, y, z) = (0.65, 0.65, −0.39), against −0.09 for one across that. Of the +0.12, −0.41 comes from the electrons with the atoms held, and +0.53 from the atoms' shifts, to which the vibration at 344 cm⁻¹ (69% Si and 31% Se, by kinetic energy) gives +0.83. The harvesting figure e₃₁,f²/ε is up to 0.18 GPa, with the normal along (x, y, z) = (0.29, 0.29, 0.91), where the film's relative permittivity is 8.5.", "In size, the largest longitudinal d is 1.4 pC/N, along (x, y, z) = (0.58, 0.58, 0.58). The largest voltage coefficient g of a plate with electrodes on its faces, which is d over the free crystal's permittivity, both along its normal, is 19.8 mV m/N, along (x, y, z) = (0.58, 0.58, 0.56). The largest shear coefficient of any cut is 8.0 pC/N in size, with the field along c, and the shear in the plane normal to the field. The crystal isn't polar, so an equal pressure on all sides gives no polarisation.", "The electrons' and the atoms' parts largely cancel, so e and the figures that follow from it are rough."]}, "run_times": {"this_property": ["r²SCAN+rVV10 finite-difference Γ-point phonons with their ground state (6 atoms, 5×5×5 k-mesh): 29 s on 16 vCPUs (Intel Xeon).", "r²SCAN DFPT permittivity and Born charges with their ground state (6 atoms, 5×5×5 k-mesh, further k-points of its own for the field's response): 22 s on 4 vCPUs (Intel Xeon).", "r²SCAN+rVV10 single point with Berry-phase polarisation, 5 runs (6 atoms, 5×5×5 k-mesh): 10 to 19 s each on 4 vCPUs (Intel Xeon), summing to 74 s.", "Together these used 14 vCPU-minutes."]}}